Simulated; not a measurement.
{"formula": "ScMgZn10", "space_group": "Pmmm", "property": "Bader charges", "method": {"name": "r²SCAN, with Bader's analysis of the density", "program": "our DFT code", "known_error": "In our tests on over 100 crystals, our DFT code's and VASP's mean charges of an element differed by 0.01 e in the median, and by about 0.3 e at most, in perchlorates, where our DFT code's match a calculation with all the electrons."}, "notes": ["Sites are numbered by element in the order of the structure's list, and are given only where an element's atoms differ by 0.05 e or more.", "A Bader charge is not an oxidation state: in a salt it's usually smaller, and in an alloy it also counts how the atoms share the space.", "Our own script averages the atoms' charges, and gives any maximum of the density on a bond between two like atoms of a non-metal or metalloid to those atoms.", "Electrons between the atoms, as in an electride, count as an atom's unless the density has a maximum there."], "structure": {"cell": {"a": 4.173, "b": 5.079, "c": 8.906}, "sites": [["Sc", "1a", 0, 0, 0], ["Mg", "1g", 0, 0.5, 0.5], ["Zn", "1d", 0.5, 0, 0.5], ["Zn", "1f", 0.5, 0.5, 0], ["Zn", "2q", 0, 0, 0.3373], ["Zn", "2r", 0, 0.5, 0.1736], ["Zn", "4v", 0.5, 0.2433, 0.2409]], "relaxed_in": "r²SCAN", "starting_structure": "a calculated one from the Alexandria database"}, "values": {"mean_charges_e": {"Sc": 1.52, "Mg": 1.56, "Zn": -0.31}, "charges_of_unlike_sites_e": {"Zn1": -0.25, "Zn2": -0.26, "Zn3": -0.38, "Zn4": -0.36, "Zn5": -0.28}, "mean_basin_volumes_Å3": {"Sc": 12.9, "Mg": 7.5, "Zn": 16.8}}, "ground_state": {"method": "r²SCAN", "program": "our DFT code", "energy_above_hull_meV_per_atom": 49, "magnetic_order": "none"}, "run_times": {"this_property": ["Our DFT code, r²SCAN single point with Bader charges (12 atoms, 448 k-points): 53 s on 4 vCPUs (AMD EPYC)."]}}